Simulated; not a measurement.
{"formula": "Cs4Na2BiSb", "space_group": "P-6m2", "property": "Mössbauer parameters", "of": {"nucleus": "121Sb"}, "method": {"name": "r²SCAN+rVV10", "program": "dft", "known_error": "In our tests its isomer shifts missed 16 measured ones by 0.5 mm/s on average, and its quadrupole couplings missed 83 measured ones of various elements, three of them Sb's, by 10% in the median."}, "notes": ["The parameters are for atoms at rest. Velocities are for the γ ray of 37.13 keV. The coupling is eQVzz, for the ground level's tabulated quadrupole moment Q of −543 mb (Stone, IAEA, INDC(NDS)-0833, 2021).", "The isomer shift is against InSb, from the density at the nucleus by a straight line that is fitted to the measured shifts of 16 sites. In our tests that line put InSb itself at +0.47 mm/s, and not at zero. How well it ranks similar crystals hasn't been tested.", "Spin–orbit coupling is left out, which can move the gradients at and beside Bi and Sb. In our tests it moved some heavy elements' by next to nothing, and Bi's in Bi₂Se₃ by over half.", "The remaining notes are on the crystal's structure and ground state.", "The ground state's two gaps alone don't show whether spin–orbit coupling has inverted the bands.", "Without spin–orbit coupling, the gap in r²SCAN+rVV10 of a compound of Pb, Bi or Po can be far wider than the real one, as it is in PbTe and Bi₂Te₃.", "With spin–orbit coupling a gap in r²SCAN+rVV10 is usually too narrow, unless the bands are inverted, so it needn't be nearer the real one than the gap without."], "structure": {"cell": {"a": 5.81, "c": 12.424}, "sites": [["Cs", "2g", 0, 0, 0.3378], ["Cs", "2h", "1/3", "2/3", 0.1665], ["Na", "1e", "2/3", "1/3", 0], ["Na", "1f", "2/3", "1/3", 0.5], ["Bi", "1a", 0, 0, 0], ["Sb", "1d", "1/3", "2/3", 0.5]], "relaxed_in": "r²SCAN+rVV10", "starting_structure": "a calculated one from the Open Quantum Materials Database"}, "values": {"sites": {"Sb": {"isomer_shift_mm_per_s": 0.85, "quadrupole_coupling_mm_per_s": 1.82, "Vzz_1e21_V_per_m2": -4.16, "asymmetry": 0, "Vzz_axis": "along c"}}}, "ground_state": {"method": "r²SCAN+rVV10", "program": "dft", "energy_above_hull_meV_per_atom": 1, "magnetic_order": "none"}, "notes_on_the_results": {"notes": ["By Löwdin's projections, Sb's valence shell holds 1.64 s and 4.10 p electrons, of which the p orbital along the axis of Vzz holds 1.37 electrons, and the two across it 1.36 each on average. These counts move charge from anions to cations, so they compare only between sites with like neighbours, and to about 0.03 electron. In our tests an imbalance of under 0.2 electron followed the gradient poorly. In a few test crystals an s electron was worth about −19 mm/s of shift, and a p electron +1."]}, "run_times": {"this_property": ["r²SCAN+rVV10 single point with electric field gradients (8 atoms, 147 k-points): 38 s on 4 vCPUs (Intel Xeon).", "r²SCAN+rVV10 single point (8 atoms, 147 k-points): 41 s on 4 vCPUs (Intel Xeon).", "Together these used 5.3 vCPU-minutes."]}}